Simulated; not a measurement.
{"material": "amorphous SiO₂/largely crystalline HfO₂ with an oxide layer of 50% Rb and 50% Ta", "family": "dipole layers between amorphous silica and largely crystalline hafnia", "design": {"dopant": "Rb", "codopant": "Ta", "share": 50}, "added_cations_1e14_per_cm2": {"Rb": 3.63, "Ta": 3.63}, "method": "Learned potentials made this structure. NEP89 quenched the two films, and PET-MAD relaxed them, and then, with every mass set to 25 u, melted the middle of the stack at 5000 K, held it at 3200 K for 4.5 ps, cooled it to 1400 K in 9 ps and then to 100 K, and relaxed it. r²SCAN at 500 eV (PAW, Γ point, dipole correction) then relaxed it for up to 12 steps, towards 0.12 eV/Å. Atoms tagged 0 stayed where the potentials put them, and those tagged 2 moved as one body. The undoped stacks' and crystalline oxides' values were calculated beforehand in the DFT code, with the same PAW files. A threshold shift is the vacuum step of a blank, which is the same stack with a layer of HfO₂, less this stack's.", "check_against_measurements": "This method missed its check: for six elements, differences between mean shifts were 0.32 V off, where 0.25 was allowed and predicting no change gives 0.44. That supports a large change's direction, and not its size. The other quantities are unchecked. No measured shift was compared for Rb.", "limits": "There is no silicon channel, gate metal or fixed charge, and the layer was put at the interface by hand. The potentials have no explicit long-range electrostatics. PET-MAD's energies favour large dipoles more than r²SCAN's do, so it probably exaggerates differences between layers. The slab's free faces can set its gap. The melt's height is fixed by an assumed volume for each oxide, which the added thickness mostly repeats.", "note": "This is one small glass. Its step scatters from glass to glass by 0.6 to 1.2 V, depending on the layer, so only the mean of many is a prediction. A state's shares are as the DFT code divides it among the atoms, and another division would give other shares.", "zero_of_the_shifts": "The blank only adds HfO₂ to HfO₂, which should shift nothing, yet its vacuum step lies 0.26 ± 0.05 V from that of the stack with no layer, for an unknown cause. So the zero of these shifts is unsure by about that much, and those from the blank were mostly more negative than the measured ones.", "threshold_shift_of_all_cells_V": {"mean": -1.18, "standard_error": 0.084, "cells": 128, "mean_from_the_stack_with_no_layer": -0.916}, "r2SCAN": {"vacuum_step_hafnia_less_silica_eV": -1.801, "slab_gap_eV": 3.292, "highest_filled_state_shares": {"Si": 0.05, "O": 0.9, "Hf": 0.0, "Rb": 0.05, "Ta": 0.0}, "lowest_empty_state_shares": {"Si": 0.0, "O": 0.37, "Hf": 0.17, "Rb": 0.0, "Ta": 0.46}, "threshold_shift_V": 0.409, "largest_force_left_eV_per_angstrom": 1.08, "dopants": {"Rb": {"effective_coordination_number": 6.47, "oxygen_bond_angstrom": 2.927, "share_of_its_oxygens_on_Si": 0.65, "share_of_its_oxygens_on_Hf": 0.3}, "Ta": {"effective_coordination_number": 4.72, "oxygen_bond_angstrom": 1.932, "share_of_its_oxygens_on_Si": 0.11, "share_of_its_oxygens_on_Hf": 0.74}}, "Si_O_Si_bridges": 45, "oxygens_on_one_Si": 6, "O_O_bonds": 0}, "structure_from_the_learned_potentials": {"cell_angstrom": [10.5, 10.5, 30.0], "elements": "Si O O O O O O O O O Si Si O Si O O O O O Si O O Si Si Si O O Si O O O O O Si Si Si Si O O O Si O Si O O Si O Si O O O O O O O Si Si O O Si O Si Si O O Si O O O O O Si Hf Hf O Hf Hf O O O Hf O Hf O O O O O O O O O O O Hf Hf O O O O O O O O O O O Hf O O O Hf O Hf Hf O Hf O O Hf O Hf Hf O O Hf O O Hf O O Hf Hf O Hf O O O Hf O Hf O O Hf Rb O O O O Ta Rb O Ta O Ta O O O O O O Ta Rb Rb", "tags": "01001000000011111010000110011010001111010101011010101011001001100001111011121212221222222221112211222112122112121211121212221112211121211112122111111111111111111111", "positions_angstrom": [[1.001, 0.464, 6.48], [0.809, 9.261, 10.133], [0.733, 9.462, 5.854], [10.414, 1.648, 6.139], [2.819, 8.844, 11.845], [9.079, 9.995, 8.818], [3.467, 5.588, 7.693], [7.79, 6.24, 5.492], [2.524, 7.428, 5.867], [0.857, 7.606, 7.805], [3.625, 1.691, 6.944], [9.263, 5.832, 6.075], [10.406, 2.752, 12.124], [4.223, 9.573, 12.115], [4.787, 2.269, 10.108], [8.101, 4.075, 12.392], [6.62, 6.312, 11.904], [1.061, 4.887, 8.042], [0.944, 0.176, 12.348], [0.24, 6.236, 8.435], [2.949, 3.075, 7.431], [9.174, 3.035, 8.172], [0.988, 7.881, 6.203], [7.847, 5.35, 11.428], [3.584, 3.111, 10.916], [4.939, 6.402, 5.544], [7.831, 2.153, 6.114], [0.845, 1.597, 11.487], [0.441, 6.309, 10.101], [4.55, 7.909, 7.624], [4.104, 10.425, 13.5], [6.599, 3.22, 8.172], [0.977, 0.293, 8.086], [2.572, 4.368, 8.305], [8.727, 2.573, 11.972], [0.052, 10.405, 9.298], [0.053, 6.522, 11.708], [7.395, 8.86, 10.646], [10.41, 6.859, 5.483], [5.38, 8.46, 12.348], [3.802, 6.824, 6.659], [8.111, 2.415, 10.431], [9.294, 2.764, 6.548], [7.801, 4.857, 9.873], [5.089, 1.95, 6.276], [6.295, 7.759, 11.209], [2.897, 4.14, 9.843], [7.906, 3.385, 9.149], [2.368, 2.009, 11.236], [3.947, 0.714, 8.178], [9.939, 1.212, 19.997], [9.305, 6.053, 7.699], [0.008, 1.238, 10.17], [6.349, 5.993, 7.654], [0.396, 5.574, 13.031], [3.827, 10.164, 15.137], [7.565, 9.588, 9.148], [6.233, 4.165, 5.718], [0.454, 7.987, 12.304], [6.339, 5.727, 6.048], [6.504, 0.295, 8.922], [4.985, 0.787, 9.459], [1.27, 9.215, 11.675], [2.498, 0.951, 6.032], [7.126, 8.416, 8.129], [6.422, 2.822, 6.585], [9.533, 4.225, 5.823], [8.968, 6.477, 11.601], [5.483, 7.281, 9.9], [4.041, 3.76, 12.247], [4.627, 10.34, 10.744], [5.906, 7.376, 8.36], [8.775, 2.926, 16.741], [1.894, 2.932, 20.358], [6.952, 1.828, 20.23], [8.826, 7.054, 24.089], [5.376, 8.506, 20.328], [1.822, 8.308, 22.504], [3.515, 9.683, 20.871], [1.825, 0.333, 22.699], [3.574, 9.72, 22.988], [5.324, 8.308, 22.506], [7.255, 5.35, 18.906], [0.078, 5.904, 24.512], [3.574, 3.097, 24.459], [8.825, 5.581, 22.703], [0.075, 8.344, 24.461], [5.323, 3.057, 22.503], [7.071, 3.096, 24.458], [7.074, 8.346, 24.464], [3.576, 0.657, 24.513], [7.307, 1.989, 15.793], [3.456, 4.225, 20.843], [7.842, 9.046, 16.045], [3.575, 4.469, 22.988], [0.075, 9.718, 22.991], [0.244, 8.894, 16.886], [8.964, 9.074, 18.621], [0.075, 3.095, 24.457], [7.074, 0.656, 24.517], [1.825, 3.058, 22.503], [7.102, 9.448, 20.926], [1.898, 4.188, 18.744], [3.575, 5.906, 24.515], [3.148, 6.878, 17.627], [8.824, 8.308, 22.506], [5.327, 0.332, 22.699], [0.104, 0.027, 18.48], [4.938, 9.715, 18.787], [5.324, 5.583, 22.7], [1.405, 6.522, 19.806], [7.074, 9.719, 22.993], [10.44, 6.082, 17.108], [1.826, 7.053, 24.086], [5.382, 3.041, 20.291], [9.097, 3.832, 18.68], [8.722, 2.666, 20.436], [8.824, 0.332, 22.704], [5.226, 4.807, 19.064], [5.325, 1.804, 24.086], [3.803, 7.177, 20.384], [8.824, 1.804, 24.088], [5.324, 7.054, 24.089], [7.073, 5.907, 24.513], [4.796, 3.625, 15.793], [2.24, 8.251, 16.477], [0.129, 3.965, 20.803], [0.075, 0.656, 24.513], [1.826, 1.805, 24.086], [9.088, 6.311, 19.773], [0.085, 9.105, 20.726], [1.946, 8.292, 20.4], [7.073, 4.469, 22.988], [9.844, 1.33, 17.203], [0.076, 4.469, 22.987], [2.274, 10.244, 15.608], [7.14, 4.299, 20.798], [6.724, 7.153, 19.83], [8.624, 8.192, 20.368], [1.827, 5.583, 22.696], [0.108, 5.284, 18.898], [3.571, 8.347, 24.458], [8.824, 3.058, 22.504], [3.381, 5.66, 19.119], [5.937, 6.694, 14.941], [9.214, 7.056, 14.986], [9.919, 4.042, 15.495], [4.7, 1.958, 18.459], [4.092, 8.629, 15.584], [0.046, 5.823, 14.971], [5.862, 2.159, 13.278], [4.716, 0.827, 15.863], [5.632, 2.354, 16.683], [1.625, 6.81, 15.209], [8.925, 7.949, 16.86], [8.297, 1.382, 12.86], [7.704, 6.523, 17.358], [6.942, 3.584, 17.656], [1.836, 1.372, 18.956], [3.702, 1.71, 20.696], [2.116, 9.459, 18.679], [3.572, 0.452, 19.246], [9.697, 10.451, 14.543], [2.443, 3.116, 14.328]]}, "structure_after_r2SCAN": {"cell_angstrom": [10.5, 10.5, 30.0], "elements": "Si O O O O O O O O O Si Si O Si O O O O O Si O O Si Si Si O O Si O O O O O Si Si Si Si O O O Si O Si O O Si O Si O O O O O O O Si Si O O Si O Si Si O O Si O O O O O Si Hf Hf O Hf Hf O O O Hf O Hf O O O O O O O O O O O Hf Hf O O O O O O O O O O O Hf O O O Hf O Hf Hf O Hf O O Hf O Hf Hf O O Hf O O Hf O O Hf Hf O Hf O O O Hf O Hf O O Hf Rb O O O O Ta Rb O Ta O Ta O O O O O O Ta Rb Rb", "tags": "01001000000011111010000110011010001111010101011010101011001001100001111011121212221222222221112211222112122112121211121212221112211121211112122111111111111111111111", "positions_angstrom": [[1.001, 0.464, 6.48], [0.779, 9.235, 10.124], [0.733, 9.462, 5.854], [10.414, 1.648, 6.139], [2.822, 8.772, 11.764], [9.079, 9.995, 8.818], [3.467, 5.588, 7.693], [7.79, 6.24, 5.492], [2.524, 7.428, 5.867], [0.857, 7.606, 7.805], [3.625, 1.691, 6.944], [9.263, 5.832, 6.075], [10.361, 2.704, 12.131], [4.221, 9.49, 12.064], [4.753, 2.246, 10.147], [8.04, 3.97, 12.396], [6.69, 6.288, 11.881], [1.061, 4.887, 8.042], [0.947, 0.117, 12.355], [0.24, 6.236, 8.435], [2.949, 3.075, 7.431], [9.174, 3.035, 8.172], [0.988, 7.881, 6.203], [7.899, 5.284, 11.46], [3.546, 3.105, 10.944], [4.939, 6.402, 5.544], [7.831, 2.153, 6.114], [0.828, 1.563, 11.522], [0.442, 6.332, 10.065], [4.55, 7.909, 7.624], [4.075, 10.303, 13.468], [6.599, 3.22, 8.172], [0.977, 0.293, 8.086], [2.572, 4.368, 8.305], [8.709, 2.495, 11.921], [0.052, 10.399, 9.294], [0.152, 6.456, 11.667], [7.428, 8.828, 10.643], [10.41, 6.859, 5.483], [5.404, 8.416, 12.307], [3.802, 6.824, 6.659], [8.086, 2.383, 10.39], [9.294, 2.764, 6.548], [7.86, 4.849, 9.89], [5.089, 1.95, 6.276], [6.331, 7.72, 11.187], [2.873, 4.116, 9.852], [7.906, 3.385, 9.149], [2.354, 1.999, 11.31], [3.947, 0.714, 8.178], [10.239, 0.664, 19.397], [9.305, 6.053, 7.699], [0.032, 1.223, 10.178], [6.349, 5.993, 7.654], [0.756, 5.401, 12.751], [4.233, 9.839, 15.066], [7.565, 9.588, 9.148], [6.233, 4.165, 5.718], [0.475, 7.932, 12.295], [6.339, 5.727, 6.048], [6.504, 0.295, 8.922], [4.979, 0.782, 9.458], [1.274, 9.167, 11.65], [2.498, 0.951, 6.032], [7.126, 8.416, 8.129], [6.422, 2.822, 6.585], [9.533, 4.225, 5.823], [9.07, 6.33, 11.734], [5.497, 7.244, 9.898], [4.037, 3.756, 12.274], [4.62, 10.301, 10.721], [5.906, 7.376, 8.36], [9.256, 2.525, 16.362], [2.389, 2.444, 19.995], [7.399, 1.284, 19.952], [9.31, 6.488, 23.733], [5.849, 8.012, 19.945], [2.306, 7.743, 22.148], [3.964, 9.183, 20.498], [2.309, -0.232, 22.343], [4.059, 9.155, 22.632], [5.808, 7.743, 22.15], [7.726, 4.866, 18.587], [0.562, 5.339, 24.156], [4.059, 2.532, 24.103], [9.309, 5.016, 22.346], [0.559, 7.778, 24.105], [5.807, 2.492, 22.147], [7.555, 2.531, 24.102], [7.558, 7.781, 24.108], [4.06, 0.092, 24.157], [7.763, 1.724, 15.374], [3.943, 3.707, 20.492], [8.095, 8.532, 16.0], [4.059, 3.904, 22.632], [0.559, 9.153, 22.634], [0.669, 8.521, 16.364], [9.616, 8.538, 18.28], [0.56, 2.53, 24.101], [7.558, 0.091, 24.161], [2.309, 2.493, 22.147], [7.583, 8.922, 20.565], [2.37, 3.704, 18.39], [4.06, 5.341, 24.159], [3.593, 6.393, 17.307], [9.308, 7.743, 22.15], [5.811, -0.233, 22.342], [0.619, -0.383, 17.887], [5.342, 9.178, 18.384], [5.808, 5.018, 22.343], [1.886, 5.977, 19.551], [7.558, 9.154, 22.636], [11.036, 5.752, 16.842], [2.31, 6.488, 23.73], [5.869, 2.504, 19.907], [9.603, 3.362, 18.295], [9.175, 2.136, 20.04], [9.308, -0.233, 22.347], [5.695, 4.337, 18.722], [5.81, 1.239, 23.73], [4.289, 6.686, 20.034], [9.309, 1.239, 23.732], [5.808, 6.489, 23.732], [7.557, 5.342, 24.156], [5.062, 3.074, 15.575], [2.647, 7.797, 16.267], [0.602, 3.394, 20.446], [0.56, 0.091, 24.157], [2.31, 1.24, 23.73], [9.558, 5.808, 19.494], [0.551, 8.575, 20.485], [2.398, 7.773, 20.08], [7.557, 3.904, 22.632], [10.378, 0.948, 16.618], [0.56, 3.904, 22.631], [2.916, 10.051, 15.969], [7.623, 3.764, 20.434], [7.193, 6.698, 19.376], [9.142, 7.715, 20.028], [2.312, 5.018, 22.34], [0.579, 4.817, 18.568], [4.055, 7.782, 24.102], [9.308, 2.493, 22.148], [3.855, 5.162, 18.8], [5.113, 5.757, 14.192], [9.716, 6.737, 14.714], [10.414, 3.716, 15.2], [5.158, 1.419, 18.093], [4.311, 8.251, 15.185], [0.538, 5.481, 14.69], [5.835, 1.933, 12.996], [5.454, 0.247, 15.555], [6.121, 1.896, 16.367], [2.163, 6.373, 14.891], [9.347, 7.469, 16.56], [8.278, 1.227, 12.676], [8.319, 5.878, 17.002], [7.395, 2.982, 17.467], [2.251, 0.882, 18.617], [4.17, 1.183, 20.288], [2.472, 8.895, 18.356], [3.99, -0.075, 18.834], [9.083, 9.685, 13.857], [2.462, 2.292, 14.522]]}, "run_times": ["melt and quench of 2 cells with the learned potential PET-MAD, 64 runs (164 atoms): 2,657 to 6,683 s each on 4 vCPUs (AMD EPYC, Intel Xeon).", "r²SCAN relaxation, 128 runs (164 atoms): 102 to 1,099 s each on 16 vCPUs (AMD EPYC, Intel Xeon).", "HSE06 single point, 4 runs (164 atoms): 450 to 1,037 s each on 16 vCPUs (AMD EPYC, Intel Xeon)."]}